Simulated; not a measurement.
{"series": "Core levels after adsorption of NH3 on bare Al₂O₃", "what_changes": "its form and face", "about": "These values are gathered from the members' own records, and the series may have further members that aren't given here. A pair of members is compared in the methods that have both. The methods disagree on it if two put it in opposite orders, each by more than any stated margin, and it's otherwise too close to tell if one is within that margin. Signs are counted likewise. A percentage is null where the mean size is within the margin. Agreement between methods doesn't show that they're right.", "quantities": [{"quantity": "N 1s binding energy from the clean face's vacuum level, in eV", "methods_and_checks": ["Plane-wave PAW DFT in VASP 6.6.1, as the difference of total energies with and without a core hole, corrected on a surface for the hole's periodic images. Each functional takes the same structure, which r²SCAN+rVV10 in our DFT code relaxed, mostly from a learned potential's proposal. Each element's binding energies are tied to one measured line, so the functionals' agreement on their size shows little, and it's their changes between members that test them. The runs have a frozen core, and on our test molecules r²SCAN's 2p shifts of Al, Si, P and S were on average 6 to 7% larger than all-electron PySCF's, by up to 0.6 eV, and some metals' were off by as large a share or more. A small shift whose initial- and final-state parts nearly cancel can be off by a larger one. A member with unlike atoms of an element gives the sort that its note names. Unless the quantity names an element, that atom can be of another element from one member to the next, as the one that binds comes first. Outside metals each face has its own zero, its vacuum level, so a change of binding energy between faces includes that of their potentials, and spectra wouldn't show it as it stands. Members can differ in their site and coverage, and their own records have the known errors."], "members": [{"member": "bare α-Al₂O₃(0001)", "note": "1s of N in NH3, bonded to 3 H, and to Al of the surface", "r²SCAN": 407.36, "HSE06": 407.39, "PBEsol": 407.28}, {"member": "bare amorphous Al₂O₃", "note": "1s of N in NH3, bonded to 3 H, and to Al of the surface", "r²SCAN": 407.71, "HSE06": 407.77, "PBEsol": 407.59}], "agreement": {"margin": 0.1, "all methods": {"on_each_member's_sign": {"agree": 2, "disagree": 0}, "on_each_pair's_order": {"agree": 1, "disagree": 0}}, "HSE06 against r²SCAN": {"on_each_member's_sign": {"agree": 2, "disagree": 0}, "on_each_pair's_order": {"agree": 1, "disagree": 0}, "mean_difference": 0.045, "mean_absolute_difference_as_percent_of_the_mean_size": 0.0, "mean_absolute_difference_in_changes_between_members_as_percent_of_their_mean_size": 8.6}, "PBEsol against r²SCAN": {"on_each_member's_sign": {"agree": 2, "disagree": 0}, "on_each_pair's_order": {"agree": 1, "disagree": 0}, "mean_difference": -0.1, "mean_absolute_difference_as_percent_of_the_mean_size": 0.0, "mean_absolute_difference_in_changes_between_members_as_percent_of_their_mean_size": 11.4}}}, {"quantity": "shift from free NH3's N bonded to 3 H, in eV", "methods_and_checks": ["Plane-wave PAW DFT in VASP 6.6.1, as the difference of total energies with and without a core hole, corrected on a surface for the hole's periodic images. Each functional takes the same structure, which r²SCAN+rVV10 in our DFT code relaxed, mostly from a learned potential's proposal. Each element's binding energies are tied to one measured line, so the functionals' agreement on their size shows little, and it's their changes between members that test them. The runs have a frozen core, and on our test molecules r²SCAN's 2p shifts of Al, Si, P and S were on average 6 to 7% larger than all-electron PySCF's, by up to 0.6 eV, and some metals' were off by as large a share or more. A small shift whose initial- and final-state parts nearly cancel can be off by a larger one. A member with unlike atoms of an element gives the sort that its note names. Unless the quantity names an element, that atom can be of another element from one member to the next, as the one that binds comes first. Outside metals each face has its own zero, its vacuum level, so a change of binding energy between faces includes that of their potentials, and spectra wouldn't show it as it stands. Members can differ in their site and coverage, and their own records have the known errors."], "members": [{"member": "bare α-Al₂O₃(0001)", "note": "1s of N in NH3, bonded to 3 H, and to Al of the surface; counted from free NH3's N bonded to 3 H", "r²SCAN": 1.84, "HSE06": 1.87, "PBEsol": 1.76}, {"member": "bare amorphous Al₂O₃", "note": "1s of N in NH3, bonded to 3 H, and to Al of the surface; counted from free NH3's N bonded to 3 H", "r²SCAN": 2.19, "HSE06": 2.25, "PBEsol": 2.07}], "agreement": {"margin": 0.1, "all methods": {"on_each_member's_sign": {"agree": 2, "disagree": 0}, "on_each_pair's_order": {"agree": 1, "disagree": 0}}, "HSE06 against r²SCAN": {"on_each_member's_sign": {"agree": 2, "disagree": 0}, "on_each_pair's_order": {"agree": 1, "disagree": 0}, "mean_difference": 0.045, "mean_absolute_difference_as_percent_of_the_mean_size": 2.2, "mean_absolute_difference_in_changes_between_members_as_percent_of_their_mean_size": 8.6}, "PBEsol against r²SCAN": {"on_each_member's_sign": {"agree": 2, "disagree": 0}, "on_each_pair's_order": {"agree": 1, "disagree": 0}, "mean_difference": -0.1, "mean_absolute_difference_as_percent_of_the_mean_size": 5.0, "mean_absolute_difference_in_changes_between_members_as_percent_of_their_mean_size": 11.4}}}, {"quantity": "shift from the substrate's own line, of a surface atom that the species has changed, in eV", "methods_and_checks": ["Plane-wave PAW DFT in VASP 6.6.1, as the difference of total energies with and without a core hole, corrected on a surface for the hole's periodic images. Each functional takes the same structure, which r²SCAN+rVV10 in our DFT code relaxed, mostly from a learned potential's proposal. Each element's binding energies are tied to one measured line, so the functionals' agreement on their size shows little, and it's their changes between members that test them. The runs have a frozen core, and on our test molecules r²SCAN's 2p shifts of Al, Si, P and S were on average 6 to 7% larger than all-electron PySCF's, by up to 0.6 eV, and some metals' were off by as large a share or more. A small shift whose initial- and final-state parts nearly cancel can be off by a larger one. A member with unlike atoms of an element gives the sort that its note names. Unless the quantity names an element, that atom can be of another element from one member to the next, as the one that binds comes first. Outside metals each face has its own zero, its vacuum level, so a change of binding energy between faces includes that of their potentials, and spectra wouldn't show it as it stands. Members can differ in their site and coverage, and their own records have the known errors."], "members": [{"member": "bare α-Al₂O₃(0001)", "note": "2p3/2 of surface Al bonded to 3 O, and to N of the species", "r²SCAN": -0.26, "HSE06": -0.21, "PBEsol": -0.14}, {"member": "bare amorphous Al₂O₃", "note": "2p3/2 of surface Al bonded to 3 O, and to N of the species", "r²SCAN": -0.63, "HSE06": -0.62, "PBEsol": -0.54}], "agreement": {"margin": 0.1, "all methods": {"on_each_member's_sign": {"agree": 2, "disagree": 0}, "on_each_pair's_order": {"agree": 1, "disagree": 0}}, "HSE06 against r²SCAN": {"on_each_member's_sign": {"agree": 2, "disagree": 0}, "on_each_pair's_order": {"agree": 1, "disagree": 0}, "mean_difference": 0.03, "mean_absolute_difference_as_percent_of_the_mean_size": 6.7, "mean_absolute_difference_in_changes_between_members_as_percent_of_their_mean_size": 10.8}, "PBEsol against r²SCAN": {"on_each_member's_sign": {"agree": 2, "disagree": 0}, "on_each_pair's_order": {"agree": 1, "disagree": 0}, "mean_difference": 0.105, "mean_absolute_difference_as_percent_of_the_mean_size": 23.6, "mean_absolute_difference_in_changes_between_members_as_percent_of_their_mean_size": 8.1}}}]}